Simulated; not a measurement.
{"formula": "TlMn3I8", "space_group": "R-3m", "property": "magnetic ground state among collinear orders", "method": {"name": "r²SCAN+U+rVV10 (U = 1.7 eV on Mn)", "program": "dft", "known_error": "On oxides and halides with a U in our tests, it told rightly whether a magnet has a net moment or is an antiferromagnet in 158 of 184, missed measured ordered moments by 0.3 μB on average, and gave an order to 10 of 11 that really have none. Its competing phases and elements may have used any of our builds. Put on one zero, their energies agreed within 0.13 meV per atom in nine of ten, but about one magnetic run in fifty ended in another state."}, "notes": ["The moments are spins alone, and a site's is that within a sphere whose radius is about 0.4 of its atom's shortest bond.", "A label such as I1 counts that element's sites, in the structure's order.", "The values with spin–orbit coupling rest on a further run, with no atom moved and the spins started along c. All the others leave it out.", "Moments that are too large can reverse the polarisation's sign, as they do in iron."], "caution": "Some of these results are doubtful; see the notes after them.", "values": {"magnetic_order": "ferromagnetic", "kind_of_order_is_decided_in_this_method": false, "net_moment_μB_per_formula_unit": 14.68, "magnetisation_T": 0.4, "site_moments_μB": {"Tl": -0.07, "Mn": 4.63, "I1": 0.05}, "spin_polarisation_at_fermi_level_percent": -9, "with_spin_orbit": {"sizes_of_spin_moments_μB": {"Mn": 4.63}, "net_spin_moment_μB_per_formula_unit": 14.53}, "without_it_on_the_same_k_points": {"sizes_of_spin_moments_μB": {"Mn": 4.63}, "net_spin_moment_μB_per_formula_unit": 14.52}, "list_of_orders": [{"order": "parallel spins", "energy_meV_per_magnetic_atom": 0}, {"order": "spins opposed in 2/3 of the Mn–Mn pairs at 4.17 Å, 1/3 at 7.23 Å and 1/3 at 7.56 Å", "energy_meV_per_magnetic_atom": 5.2}, {"order": "spins opposed in none of the Mn–Mn pairs at 4.17 Å, none at 7.23 Å and all at 7.56 Å", "energy_meV_per_magnetic_atom": 6.0}, {"order": "spins opposed in 2/3 of the Mn–Mn pairs at 4.17 Å, 2/3 at 7.23 Å and 1/3 at 7.56 Å", "energy_meV_per_magnetic_atom": 6.3}]}, "structure": {"cell": {"a": 8.344, "c": 21.498}, "sites": [["Tl", "3a", 0, 0, 0], ["Mn", "9d", 0.5, 0, 0.5], ["I", "6c", 0, 0, 0.2451], ["I", "18h", 0.1698, 0.8302, 0.0915]], "relaxed_in": "r²SCAN+U+rVV10 (U = 1.7 eV on Mn)", "starting_structure": "a calculated one from the Alexandria database"}, "ground_state": {"method": "r²SCAN+U+rVV10", "program": "dft", "energy_above_hull_meV_per_atom": 40}, "notes_on_the_results": {"notes": ["By their coarse meshes of k-points, the list's energies can be several meV off.", "The polarisation is averaged over about 0.1 eV, and is negative since it favours the minority spin.", "The magnetic order is undecided, since the lowest states are too close to rank with confidence. One of them has opposed spins and no net moment, and the values are for another.", "This is the lowest state found from nine collinear starts. The list's distances and energies, per Mn, are from rougher runs with fewer k-points, on the structure relaxed from parallel spins. With the two compared states relaxed and with the full k-points, the best other state lies 1.3 meV per Mn higher. The list leaves out further states, from +6.4 up.", "The electrons with a U may settle in several states, and this is the lowest that a search found in this cell.", "The ground state's Fermi level lies about 0.4 eV below a gap of about 2.1 eV, with 1 hole between them for every 12 atoms. It isn't a half-metal: the minority spin has a gap of 2.21 eV, but the Fermi level lies 0.19 eV below it.", "The crystal comes out as a metal with its U, which suits insulators: a U favours moments, and an order of charges or orbitals that would open a gap can be missed."]}}